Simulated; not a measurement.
{"material": "amorphous Ga₇₈Si₂₂ oxide", "family": "amorphous oxide semiconductors", "design": {"base": "Ga", "second": "Si", "second_percent": 22, "third": null, "third_percent": 0, "fourth": null, "fourth_percent": 0}, "nominal_atomic_percent": {"Ga": 29.89, "O": 61.69, "Si": 8.43}, "method": "One cell of this glass, which learned potentials quenched from the melt and DFT then relaxed. One cell's values scatter about the glass's. Springs kept the hot anions from pairing. So fast a quench leaves more disorder than a real glass has, and the composition may really crystallise or unmix. VASP then calculated the cells in r²SCAN+rVV10 at one k-point, without spin. A cell counts as relaxed if no force is over 0.15 eV/Å. A learned potential proposes how the ions follow a strain or a field, and directions in which it slides are pinned. That can leave one cell's modulus a fifth too high. The moduli are Voigt's averages, an upper bound. Neighbours are counted within 1.32 times the cation's usual distance to its three nearest anions, and their means are over the cations. The mean bond length averages each kind of bond's median. The formation energy is from the elements' crystals and molecules, whose runs had their own cutoff and k-meshes, with no correction. The electrons' responses are plain r²SCAN's. The spectrum is of independent electrons on a finer mesh, with the empty bands raised by HSE06's shift. Tauc's line is fitted where α is 30,000 to 200,000 per cm, and no gap is given where it ends well below the cells' lowest transitions. The index is at 633 nm, from ε∞ in a finite field, with that spectrum's dispersion.", "check_against_measurements": {"summary": "Against measurements on dense films and bulk glasses of oxides and oxynitrides, this method's mean error, and its root-mean-square error in a change, were: density 1% low and 5% (45 cases); Young's modulus 18% low and 21% (29 cases); index 1% high and 3% (34 cases); dielectric constant κ 3% low and 37% (76 cases); Tauc gap 13% low and 23% (31 cases, and 1 with no value). Over amorphous materials of all sorts, they were 1% high and 2% for 50 bond lengths, and 1% high and 13% for 53 coordination numbers. No formation energy or thermal conductivity was compared.", "properties": {"density": {"bar": "met", "least_change_taken_as_resolved": "12%"}, "Young's modulus": {"bar": "missed, with an error in a change of 21% (23% among films), against a bar of 11% and 64% for predicting no change", "least_change_taken_as_resolved": "26%"}, "refractive index": {"bar": "missed, with an error in a change of 4.1% among films, against a bar of 3.5% and 19% for predicting no change", "least_change_taken_as_resolved": "7%"}, "dielectric constant κ": {"bar": "missed, with an error in a change of 37% (45% among films), against a bar of 15% and 90% for predicting no change", "least_change_taken_as_resolved": "57%"}, "mean bond length": {"bar": "missed, with an error in a change of 2.7% among films, against a bar of 2% and 22% for predicting no change", "least_change_taken_as_resolved": "4%"}, "mean coordination number": {"bar": "missed, with an error in a change of 13% (15% among films), against a bar of 10% and 69% for predicting no change", "least_change_taken_as_resolved": "17%"}}}, "atoms_in_the_cell": {"Ga": 30, "O": 61, "Si": 8}, "density_g_per_cm3": 4.447, "youngs_modulus_gpa": 95.112, "mean_coordination": 4.395, "mean_bond_length_angstrom": 1.838, "formation_energy_ev_per_atom": -2.211, "bulk_modulus_gpa": 86.604, "shear_modulus_gpa": 36.111, "failures": [], "structure_from_the_learned_potential": {"cubic_cell_side_angstrom": 10.762, "positions_angstrom": {"Ga": [[5.004, 10.472, 8.216], [7.778, 4.353, 6.616], [2.706, 7.329, 9.812], [8.129, 7.448, 7.191], [2.256, 5.335, 6.107], [5.459, 8.219, 10.482], [8.014, 2.535, 9.606], [8.527, 0.698, 3.992], [0.22, 6.718, 8.028], [4.023, 0.666, 3.052], [5.358, 5.206, 5.193], [0.438, 6.534, 1.456], [9.789, 4.607, 10.338], [10.47, 9.251, 0.44], [0.803, 1.01, 2.374], [10.669, 3.987, 5.717], [2.492, 9.34, 7.486], [3.065, 1.738, 8.201], [5.104, 8.353, 2.932], [2.41, 8.833, 1.604], [7.915, 7.874, 1.167], [7.52, 10.602, 10.165], [2.838, 2.606, 4.754], [0.716, 1.065, 6.857], [10.307, 9.344, 5.964], [2.119, 3.864, 0.352], [6.879, 5.516, 9.492], [8.768, 6.025, 3.856], [8.663, 1.41, 7.027], [5.792, 1.953, 5.893]], "O": [[8.291, 3.096, 7.796], [8.358, 5.237, 2.133], [3.171, 10.662, 8.689], [2.946, 4.575, 1.772], [6.66, 8.461, 7.488], [7.939, 4.261, 10.334], [1.701, 7.391, 2.597], [10.276, 2.297, 6.187], [0.187, 8.579, 4.459], [1.235, 7.923, 0.132], [7.542, 1.414, 5.523], [3.699, 9.619, 2.795], [2.345, 1.507, 3.28], [3.692, 8.235, 0.326], [10.647, 6.104, 3.58], [1.281, 2.076, 0.598], [5.042, 1.406, 7.53], [7.115, 2.921, 2.603], [9.867, 8.009, 7.281], [4.506, 1.629, 4.624], [8.537, 9.455, 0.296], [3.213, 3.12, 9.482], [4.305, 9.152, 6.95], [6.092, 8.879, 4.373], [1.602, 3.993, 4.926], [4.083, 4.404, 4.109], [5.341, 4.631, 9.208], [0.479, 4.824, 0.718], [6.982, 7.076, 10.401], [7.265, 0.367, 2.742], [4.3, 6.719, 2.997], [1.124, 1.676, 8.645], [5.854, 9.911, 9.722], [4.623, 7.411, 8.828], [5.556, 4.801, 1.765], [1.856, 7.723, 8.179], [1.338, 10.094, 6.364], [10.083, 1.331, 3.322], [6.785, 5.277, 4.008], [6.075, 3.786, 6.15], [7.256, 1.501, 0.326], [9.903, 2.688, 10.042], [10.563, 0.07, 10.221], [2.405, 1.897, 6.464], [9.954, 6.076, 9.333], [2.763, 5.466, 9.816], [9.025, 4.686, 5.291], [0.6, 5.244, 6.983], [3.469, 4.671, 7.282], [6.146, 8.573, 1.44], [8.101, 7.267, 5.353], [7.836, 0.881, 8.704], [9.849, 0.025, 7.038], [7.55, 5.804, 7.748], [8.123, 7.744, 3.04], [2.069, 6.881, 5.211], [0.982, 10.052, 1.701], [5.031, 1.382, 1.744], [5.029, 6.653, 6.204], [9.774, 7.584, 1.1], [8.619, 9.762, 4.847]], "Si": [[5.187, 7.78, 7.311], [7.651, 8.525, 4.381], [6.628, 1.551, 1.862], [0.974, 7.254, 4.088], [6.964, 4.531, 2.536], [4.175, 5.167, 2.597], [3.794, 4.572, 8.866], [0.344, 1.546, 10.071]]}}, "structure_relaxed_by_dft": {"cubic_cell_side_angstrom": 10.712, "positions_angstrom": {"Ga": [[4.985, 10.418, 8.186], [7.743, 4.339, 6.582], [2.7, 7.296, 9.758], [8.104, 7.429, 7.211], [2.236, 5.327, 6.101], [5.434, 8.177, 10.466], [7.946, 2.511, 9.546], [8.476, 0.726, 3.962], [0.212, 6.67, 8.037], [4.01, 0.669, 3.028], [5.333, 5.197, 5.141], [0.446, 6.463, 1.496], [9.699, 4.569, 10.351], [10.428, 9.188, 0.424], [0.799, 1.047, 2.325], [10.625, 3.968, 5.66], [2.475, 9.288, 7.41], [3.066, 1.731, 8.146], [5.078, 8.308, 2.971], [2.397, 8.807, 1.596], [7.891, 7.817, 1.185], [7.488, 10.536, 10.106], [2.862, 2.647, 4.691], [0.738, 1.076, 6.792], [10.266, 9.313, 5.949], [2.111, 3.829, 0.327], [6.84, 5.487, 9.459], [8.73, 6.017, 3.842], [8.642, 1.4, 6.989], [5.764, 1.946, 5.873]], "O": [[8.309, 3.099, 7.764], [8.341, 5.24, 2.077], [3.135, 10.595, 8.646], [2.918, 4.577, 1.752], [6.632, 8.46, 7.478], [7.854, 4.215, 10.324], [1.732, 7.351, 2.598], [10.226, 2.259, 6.066], [0.146, 8.533, 4.418], [1.223, 7.892, 0.115], [7.511, 1.432, 5.492], [3.679, 9.574, 2.802], [2.341, 1.539, 3.232], [3.682, 8.137, 0.371], [10.621, 6.06, 3.558], [1.273, 2.046, 0.58], [5.015, 1.417, 7.519], [7.097, 2.912, 2.571], [9.846, 7.987, 7.281], [4.503, 1.595, 4.597], [8.505, 9.399, 0.3], [3.209, 3.087, 9.462], [4.292, 9.121, 6.894], [6.063, 8.855, 4.41], [1.599, 4.023, 4.865], [4.083, 4.308, 4.068], [5.312, 4.586, 9.189], [0.476, 4.769, 0.728], [6.964, 7.051, 10.356], [7.182, 0.354, 2.741], [4.32, 6.644, 3.09], [1.12, 1.704, 8.58], [5.794, 9.874, 9.724], [4.597, 7.378, 8.787], [5.533, 4.785, 1.717], [1.851, 7.672, 8.119], [1.357, 10.061, 6.255], [10.007, 1.37, 3.243], [6.768, 5.262, 3.957], [6.038, 3.779, 6.122], [7.238, 1.479, 0.322], [9.834, 2.652, 10.004], [10.514, 0.044, 10.122], [2.417, 1.932, 6.403], [9.85, 6.031, 9.312], [2.724, 5.428, 9.757], [8.981, 4.672, 5.247], [0.582, 5.196, 6.979], [3.465, 4.626, 7.242], [6.12, 8.515, 1.478], [8.073, 7.243, 5.369], [7.733, 0.858, 8.619], [9.836, 0.021, 7.08], [7.483, 5.783, 7.716], [8.101, 7.727, 3.062], [2.064, 6.891, 5.224], [0.969, 10.019, 1.692], [4.984, 1.411, 1.694], [4.997, 6.634, 6.164], [9.744, 7.525, 1.128], [8.59, 9.753, 4.859]], "Si": [[5.168, 7.757, 7.271], [7.625, 8.507, 4.406], [6.584, 1.544, 1.838], [0.981, 7.231, 4.075], [6.95, 4.52, 2.481], [4.161, 5.122, 2.58], [3.773, 4.536, 8.83], [0.335, 1.526, 9.997]]}}, "run_times": ["melt and quench on the learned potential PET-MAD-S 1.6, 3 runs (99 atoms): 1,923 to 3,446 s each on 16 vCPUs (AMD EPYC, Intel Xeon).", "r²SCAN+rVV10 relaxation in VASP, 6 runs (99 to 102 atoms): 546 to 1,692 s each on 16 vCPUs (AMD EPYC, Intel Xeon).", "r²SCAN response to a field in VASP, 4 runs (99 to 102 atoms): 1,362 to 1,978 s each on 16 vCPUs (AMD EPYC, Intel Xeon).", "r²SCAN+rVV10 force constants in VASP, 4 runs (99 to 102 atoms): 1,032 to 1,287 s each on 16 vCPUs (AMD EPYC, Intel Xeon).", "r²SCAN+rVV10 elastic constants in VASP, 6 runs (99 to 102 atoms): 1,612 to 2,698 s each on 16 vCPUs (AMD EPYC, Intel Xeon).", "HSE06 levels in VASP, 4 runs (99 to 102 atoms): 199 to 315 s each on 16 vCPUs (AMD EPYC, Intel Xeon).", "r²SCAN optical spectrum in VASP, 4 runs (99 to 102 atoms): 1,307 to 1,880 s each on 16 vCPUs (AMD EPYC, Intel Xeon).", "melt and quench on the learned potential PET-MAD-S 1.6 (with VASP's single points, to correct its pressure), 3 runs (102 atoms): 2,881 to 4,160 s each on 16 vCPUs (AMD EPYC)."]}